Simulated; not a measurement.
{"formula": "Li2CeYSe4", "space_group": "P2/m", "property": "Bader charges", "method": {"name": "r²SCAN, with Bader's analysis of the density", "program": "our DFT code", "known_error": "In our tests on over 100 crystals, our DFT code's and VASP's mean charges of an element differed by 0.01 e in the median, and by about 0.3 e at most, in perchlorates, where our DFT code's match a calculation with all the electrons."}, "notes": ["A Bader charge is not an oxidation state: in a salt it's usually smaller, and in an alloy it also counts how the atoms share the space.", "Our own script averages the atoms' charges, and gives any maximum of the density on a bond between two like atoms of a non-metal or metalloid to those atoms.", "The remaining notes are on the crystal's structure and ground state.", "r²SCAN leaves the 4f electron of trivalent Ce at the Fermi level, which can make an insulator a metal. A partly filled 4f shell has several states in r²SCAN, and a calculation can end in one that is up to 0.1 eV per atom above the lowest.", "Beside the open 4f shell of trivalent Ce, Eu or Yb, the gap in r²SCAN usually opens at the 4f levels, and was 4 to 8 times too narrow in our tests on five oxides.", "r²SCAN can choose the wrong magnetic order, or give one to a crystal that really has none."], "caution": "The crystal's structure or ground state is in some doubt; see the notes after the results.", "structure": {"cell": {"a": 6.93, "b": 4.155, "c": 7.205, "beta": 110.18}, "sites": [["Li", "1a", 0, 0, 0], ["Li", "1f", 0, 0.5, 0.5], ["Ce", "1e", 0.5, 0.5, 0], ["Y", "1g", 0.5, 0, 0.5], ["Se", "2m", 0.2433, 0, 0.7389], ["Se", "2n", 0.2473, 0.5, 0.2575]], "relaxed_in": "r²SCAN", "starting_structure": "a calculated one from the Alexandria database"}, "values": {"mean_charges_e": {"Li": 0.91, "Ce": 1.79, "Y": 1.97, "Se": -1.39}, "mean_basin_volumes_Å3": {"Li": 4.2, "Ce": 20.7, "Y": 15.2, "Se": 37.6}}, "ground_state": {"method": "r²SCAN", "program": "our DFT code", "energy_above_hull_meV_per_atom": null, "magnetic_order": "ferromagnetic", "kind_of_order_is_decided_in_this_method": false}, "notes_on_the_results": {"notes": ["The remaining notes are on the crystal's structure and ground state.", "The magnetic order is undecided, since the lowest states are too close to rank with confidence.", "The gap depends on the order: in r²SCAN and on the same k-points, another state, with opposed spins and no net moment, has a gap that is 0.09 eV wider."]}, "run_times": {"this_property": ["Our DFT code, r²SCAN single point with Bader charges (8 atoms, 210 k-points, spin-polarised): 51 s on 16 vCPUs (Intel Xeon)."]}}